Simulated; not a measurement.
{"formula": "CaMg4Pd15", "space_group": "P4/mmm", "property": "relaxed structure and formation energy", "method": {"name": "r²SCAN", "program": "dft", "known_error": "On alloys and other crystals with few anions or none in our tests, it missed measured formation enthalpies by 0.05 eV per atom and volumes by 1.5% on average. Its competing phases and elements may have used any of our builds. Put on one zero, their energies agreed within 0.13 meV per atom in nine of ten, but about one magnetic run in fifty ended in another state."}, "notes": ["A learned potential took the relaxation's first steps, and DFT finished it. No distortion of lower symmetry was looked for, except any that an order of spins or orbitals brings, so the crystal may be unstable against one.", "The hull is built from a list of measured and predicted phases of these elements, in the same method. Most of those were relaxed by a learned potential and then loosely by DFT, which in a few left the potential's cell as it was.", "In our tests the cohesive energies of 22 transition metals missed by 0.4 eV per atom on average, and a compound carries its elements' errors in proportion.", "The states at the Fermi level are averaged over about 0.1 eV.", "A label such as Mg1 counts that element's sites, in the structure's order.", "The formation energy is relative to fcc Ca, hcp Mg and fcc Pd (ferromagnetic in r²SCAN, unlike the real metal; the moments lower that metal by about 10 meV per Pd atom).", "Our list of phases has no other structure of this formula, so none was compared."], "values": {"formation_energy_eV_per_atom": -0.471, "energy_above_hull_meV_per_atom": 20, "cohesive_energy_eV_per_atom": 3.99, "band_gap_eV": 0.0, "states_at_fermi_level_per_eV_per_atom": 0.88, "unenhanced_sommerfeld_coefficient_mJ_per_K2_per_mol_of_atoms": 2.06, "density_g_per_cm3": 9.24, "volume_Å3_per_atom": 15.57, "magnetic_order": "none", "dimensions_of_bonding": 3, "is_polar": false, "nearest_neighbours_Å": {"Mg–Pd": 2.76, "Pd–Pd": 2.76, "Ca–Pd": 2.81}, "neighbours": {"Ca": "12 Pd (4 at 2.81 and 8 at 2.92 Å) [cuboctahedron]", "Mg1 and Mg2": "12 Pd at 2.76 to 2.81 Å [cuboctahedron]", "Pd1": "4 Ca at 2.81 Å and 8 Pd at 2.92 Å [cuboctahedron]", "Pd2, Pd3 and Pd4": "8 Pd at 2.76 to 2.81 Å and 4 Mg at 2.77 to 2.81 Å [cuboctahedron]", "Pd5": "2 Mg at 2.76 Å, 8 Pd (2 at 2.76, 4 at 2.81 and 2 at 2.92 Å) and 2 Ca at 2.92 Å [cuboctahedron]", "Pd6": "4 Mg at 2.77 Å and 8 Pd (4 at 2.77 and 4 at 2.81 Å) [cuboctahedron]"}, "shortest_distances_of_other_pairs_Å": {"Mg–Mg": 3.86, "Ca–Ca": 3.98}, "lowest_mixture_of_other_formulas": [{"formula": "MgPd3", "space_group": "I4/mmm", "share_of_atoms": 0.8, "formation_energy_eV_per_atom": -0.471, "structure_is_from": "the Materials Project"}, {"formula": "CaPd3", "space_group": "R-3m", "share_of_atoms": 0.2, "formation_energy_eV_per_atom": -0.571, "structure_is_by_analogy": true}], "energy_above_that_mixture_meV_per_atom": 20}, "structure": {"cell": {"a": 3.977, "c": 19.693}, "sites": [["Ca", "1a", 0, 0, 0], ["Mg", "2g", 0, 0, 0.206], ["Mg", "2g", 0, 0, 0.402], ["Pd", "1c", 0.5, 0.5, 0], ["Pd", "2e", 0, 0.5, 0.5], ["Pd", "2h", 0.5, 0.5, 0.2061], ["Pd", "2h", 0.5, 0.5, 0.4022], ["Pd", "4i", 0, 0.5, 0.1086], ["Pd", "4i", 0, 0.5, 0.3042]], "relaxed_in": "r²SCAN", "before_relaxation": {"source": "a calculated one from the Alexandria database", "space_group": "P4/mmm", "cell": {"a": 4.004, "c": 19.993}, "sites": [["Ca", "1a", 0, 0, 0], ["Mg", "2g", 0, 0, 0.206], ["Mg", "2g", 0, 0, 0.402], ["Pd", "1c", 0.5, 0.5, 0], ["Pd", "2e", 0, 0.5, 0.5], ["Pd", "2h", 0.5, 0.5, 0.2059], ["Pd", "2h", 0.5, 0.5, 0.402], ["Pd", "4i", 0, 0.5, 0.1085], ["Pd", "4i", 0, 0.5, 0.3041]]}}, "notes_on_the_results": {"notes": ["The relaxed crystal is itself among the listed phases, one from Alexandria.", "No lower state came from starting with parallel or opposed spins."]}, "run_times": {"relaxation_and_ground_state": ["The learned potential PET-MAD, first guess at the structure, which DFT may not use (20 atoms): 9 s on 4 vCPUs (AMD EPYC).", "r²SCAN single point, 19 runs (20 atoms): from 21 s (98 k-points, light settings) to 85 s (98 k-points, spin-polarised, light settings) on 4 vCPUs (Intel Xeon), summing to 15 min.", "r²SCAN single point, 5 runs (20 atoms): from 14 s (98 k-points, spin-polarised, light settings) to 87 s (676 k-points) on 16 vCPUs (Intel Xeon), summing to 3.2 min.", "r²SCAN relaxation (20 atoms, 128 k-points, 4 steps): 23 s on 16 vCPUs (Intel Xeon).", "r²SCAN single point with band energies (20 atoms, 144 k-points, bands at 96 k-points): 21 s on 16 vCPUs (Intel Xeon).", "Together these used 2.1 vCPU-hours."]}}